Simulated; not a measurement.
{"formula": "Sn3Se4", "space_group": "C2/m", "property": "surface energy and work function", "of": {"face": "(1 0 0)", "terminations": ["Sn, with 2 Se at 1.75 Å beneath it as cut", "2 Se, with Sn at 1.53 Å beneath it as cut"]}, "method": {"name": "r²SCAN+rVV10 on a slab", "program": "dft", "known_error": "In our r²SCAN tests, work functions were 0.2 eV too low on average and up to 0.7 (37 faces of 16 crystals), and five elements' mean surface energies within 21% of measurement; compounds' are untested."}, "notes": ["The surface stress is rough: in our test on one face of a metal, it went from 0.8 to 1.9 N/m with the mesh and the thickness.", "The cut breaks 10.8 Sn–Se (2.86 to 2.88 Å) bonds per nm², for the two new faces together.", "The slab's two sides differ, so its energy and stress are their means, and any pair of numbers is in the order of the terminations.", "The slab is bare and stoichiometric. A learned potential (PET-OMat) chose its cut and starting positions, from which r²SCAN+rVV10 relaxed it, with its middle held. A reconstruction may have been missed, and no other thickness was tried.", "The values leave out spin–orbit coupling."], "caution": "Some of these results are doubtful; see the notes after them.", "structure": {"cell": {"a": 15.447, "b": 3.996, "c": 6.934, "beta": 115.95}, "sites": [["Sn", "2a", 0, 0, 0], ["Sn", "4i", 0.2639, 0, 0.2762], ["Se", "4i", 0.125, 0, 0.4535], ["Se", "4i", 0.3735, 0, 0.0292]], "relaxed_in": "r²SCAN+rVV10", "starting_structure": "a calculated one from the Alexandria database", "slab": {"atoms": 14, "thickness_A": 13.9, "surface_cell": {"a": 4.0, "b": 6.93, "gamma": 90.0}}}, "values": {"mean_surface_energy_J_per_m2": 0.25, "work_function_eV": [4.36, 5.28], "mean_tensile_surface_stress_averaged_over_directions_N_per_m": 0.8, "outer_atoms_move_out_from_slab_middle_A": [{"Sn": 0.02}, {"Se": -0.24}]}, "ground_state": {"method": "r²SCAN+rVV10", "program": "dft", "energy_above_hull_meV_per_atom": 67, "magnetic_order": "none"}, "notes_on_the_results": {"notes": ["The atoms of so soft a crystal can stay where the learned potential left them, with forces under the limit, so the outer atoms' moves are unsure.", "Another cut of this face gives 0.29 J/m².", "The remaining notes are on the crystal's structure and ground state.", "Another structure of this formula, one from Alexandria in space group R-3m, lies 27 meV per atom below the crystal."]}, "run_times": {"this_property": ["The learned potential PET-OMat, first guess at the structure, which DFT may not use (7 atoms): 10 s on 4 vCPUs (AMD EPYC).", "The learned potential PET-OMat, screening and relaxations of candidate slabs, 3 runs (at most 112 atoms): from 33 s (1 face) to 3.1 min (16 faces) on 16 vCPUs, summing to 4.3 min.", "r²SCAN+rVV10 relaxation in a fixed cell, 5 runs (cell with vacuum): from 33 s (14 atoms, 60 k-points, 6 steps) to 2.5 min (42 atoms, 25 k-points, 6 steps) on 16 vCPUs (AMD EPYC), summing to 6.1 min.", "r²SCAN+rVV10 single point, 10 runs: from 21 s (7 atoms, 1,078 k-points) to 2.1 min (42 atoms, 49 k-points, cell with vacuum) on 16 vCPUs (AMD EPYC), summing to 8.0 min.", "Together these used 4.9 vCPU-hours.", "These runs were for 5 cuts of its faces together."]}}